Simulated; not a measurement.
{"formula": "TlAcTe2", "space_group": "R-3m", "property": "orbital make-up of the electronic states", "method": {"name": "r²SCAN+rVV10, with Löwdin's projections of the states", "program": "our DFT code", "known_error": "In our tests on 61 crystals, our DFT code and VASP agreed within 0.05 eV on a centre and 1 point on a share nine times in ten, but another choice of orbitals often changes a share by 10 to 60% of itself, and typically moves a centre by 0.1 eV, or by 0.3 for an early metal's d and 0.7 for a metal's p."}, "notes": ["Our DFT code projects the states on free atoms' orbitals, made orthogonal by Löwdin's method, and our own script averages over energy, so counts and shares are approximate.", "A shell's centre is the mean energy of the middle 80% of its filled states, over all its element's atoms, and its marks are the means around their 10% and 90% points. Its count includes its share of the bonds, so a formally empty shell has one too.", "The shares of the highest filled and the lowest empty state are means over any states that are degenerate with them. Those within 0.3 eV can differ, since a flatter band nearby can outweigh that state.", "The rest of the states lies in shells that aren't named, such as most elements' outer s, or in no orbital, as between the atoms. Most metals' empty p shells aren't projected on, so their neighbours' counts and shares take in part of that weight.", "The d shell of Ac is wide enough to take in part of the neighbours' states, so its weight in the filled states can be too high.", "The f shell of Ac is empty in the free atom, so its count is mixed in from other states, and its weight in the filled states depends much on the projection.", "These states are calculated without spin–orbit coupling, which would split Te 5p and Tl 6p.", "The remaining notes are on the crystal's structure and ground state.", "The gap in r²SCAN+rVV10 is typically 20 to 30% too narrow, by our tests."], "structure": {"cell": {"a": 4.782, "c": 24.068}, "sites": [["Tl", "3a", 0, 0, 0], ["Ac", "3b", 0, 0, 0.5], ["Te", "6c", 0, 0, 0.2443]], "relaxed_in": "r²SCAN+rVV10", "starting_structure": "a calculated one from the Alexandria database"}, "values": {"filled_shells": {"Tl 6s": {"electrons_per_atom": 1.9, "centre_eV": -4.69, "lower_mark_eV": -5.5, "upper_mark_eV": -1.0}, "Tl 6p": {"electrons_per_atom": 1.0, "centre_eV": null, "lower_mark_eV": null, "upper_mark_eV": -1.5}, "Ac 6d": {"electrons_per_atom": 1.8, "centre_eV": null, "lower_mark_eV": null, "upper_mark_eV": -1.1}, "Ac 5f": {"electrons_per_atom": 0.4, "centre_eV": -2.79, "lower_mark_eV": -10.0, "upper_mark_eV": -0.9}, "Te 5s": {"electrons_per_atom": 1.7, "centre_eV": -10.33, "lower_mark_eV": -11.1, "upper_mark_eV": -9.5}, "Te 5p": {"electrons_per_atom": 4.5, "centre_eV": -1.88, "lower_mark_eV": -3.6, "upper_mark_eV": -1.0}}, "shares_within_0.3_eV_of_the_valence_band_top_percent": {"Te 5p": 66, "Tl 6s": 20, "Ac 5f": 8, "Tl 6p": 2, "Ac 6d": 2, "Te 5s": 2, "the rest": 1}, "shares_within_0.3_eV_of_the_conduction_band_bottom_percent": {"Ac 6d": 76, "Te 5p": 10, "Ac 5f": 2, "Tl 6p": 1, "Te 5s": 1, "the rest": 9}, "shares_of_the_highest_filled_state_percent": {"Te 5p": 68, "Tl 6s": 21, "Ac 5f": 9, "Te 5s": 2, "the rest": 1}, "shares_of_the_lowest_empty_state_percent": {"Ac 6d": 80, "Te 5p": 9, "Te 5s": 1, "the rest": 10}}, "ground_state": {"method": "r²SCAN+rVV10", "program": "our DFT code", "energy_above_hull_meV_per_atom": 23, "magnetic_order": "none"}, "notes_on_the_results": {"notes": ["Part of Tl 6p lies far down, among the s bands, which pull its lower mark down to −10.4 eV, and can pull its centre too, which comes out at −3.48 eV, so neither is given as a value.", "Part of Ac 6d lies far down, among the s bands, which pull its lower mark down to −10.3 eV, and can pull its centre too, which comes out at −3.01 eV, so neither is given as a value.", "Energies are from the valence-band top, and states are counted down to −12 eV, or −17 for Tl 6s, Tl 6p, Ac 6d, Te 5s and Te 5p. A shell may have gaps between its marks, so its centre is a mean and needn't be a level. Weight in a distant band can pull a mark far out, and the centre too."]}, "run_times": {"this_property": ["Our DFT code, r²SCAN+rVV10 single point with density of states (4 atoms, 6×6×6 k-mesh, 14×14×14 k-mesh for the density of states): 24 s on 16 vCPUs (Intel Xeon)."]}}